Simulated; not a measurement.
{"formula": "Ge3N4", "space_group": "P31c", "property": "Seebeck coefficient against doping and temperature", "of": {"carriers": "electrons"}, "method": {"name": "Boltzmann equation at a constant relaxation time, on HSE06's bands with spin–orbit coupling, as our own script fitted them to its levels and r²SCAN's", "program": "The DFT code and BoltzTraP2 26.3.1"}, "notes": ["BoltzTraP2 interpolated the bands from 75 k-points that symmetry leaves distinct, and misses further points near the edges by about 1 meV.", "Each mass is that of one parabolic band with as many electrons and the same conductivity or Seebeck coefficient.", "The values without an axis are for grains of all orientations side by side.", "While one sign of carrier conducts, the coefficient depends on how the relaxation time changes with energy, and not on its length. The second set of values has scattering in proportion to the density of states, which in doped crystals missed measurements by more, nearly always falling short, and sometimes had the wrong sign.", "The highest power factor is sought among the dopings of 10¹⁷ to 10²¹ per cm³ that give the coefficient the carriers' own sign, and leave the Fermi level within 0.5 eV of the gap.", "Doping only moves the Fermi level in the static crystal's bands, which is crude at 10²¹ per cm³. Phonon drag and polarons are left out, and whether the crystal can be so doped or so heated isn't calculated.", "The remaining notes are on the crystal's structure and ground state.", "The gap in r²SCAN is typically 20 to 30% too narrow, by our tests."], "caution": "Some of these results are doubtful; see the notes after them.", "structure": {"cell": {"a": 8.215, "c": 5.94}, "sites": [["Ge", "6c", 0.0823, 0.5115, 0], ["Ge", "6c", 0.0859, 0.8326, 0.2963], ["N", "2a", 0, 0, 0.2972], ["N", "2b", "1/3", "2/3", 0.9391], ["N", "6c", 0.0032, 0.6835, 0.0428], ["N", "6c", 0.0447, 0.3884, 0.2722]], "relaxed_in": "r²SCAN", "starting_structure": "a calculated one from the Materials Project"}, "values": {"net_doping_per_cm3": [1e+18, 1e+19, 1e+20, 1e+21], "seebeck_coefficient_microvolt_per_K": {"300 K": [-326, -146, -40, null], "600 K": [-417, -225, -77, null], "900 K": [-471, -276, -110, null]}, "seebeck_coefficient_with_scattering_by_density_of_states_microvolt_per_K": {"300 K": [-278, -108, -21, null], "600 K": [-366, -178, -44, null], "900 K": [-418, -225, -68, null]}, "seebeck_coefficient_by_axis_microvolt_per_K": {"a": {"300 K": [-326, -146, -39, null], "600 K": [-416, -225, -77, null], "900 K": [-470, -276, -110, null]}, "c": {"300 K": [-327, -146, -40, null], "600 K": [-417, -226, -77, null], "900 K": [-471, -277, -110, null]}}, "conductivity_over_relaxation_time_1e18_per_ohm_m_s": {"300 K": [0.1, 0.99, 8.9, null], "600 K": [0.097, 0.96, 8.7, null], "900 K": [0.093, 0.92, 8.5, null]}, "conductivity_over_relaxation_time_by_axis_1e18_per_ohm_m_s": {"a": {"300 K": [0.1, 0.98, 8.7, null], "600 K": [0.096, 0.94, 8.5, null], "900 K": [0.092, 0.91, 8.3, null]}, "c": {"300 K": [0.1, 1.0, 9.2, null], "600 K": [0.1, 0.99, 9.0, null], "900 K": [0.096, 0.96, 8.8, null]}}, "fermi_level_above_the_conduction_band_bottom_eV": {"300 K": [-0.03, 0.05, 0.27, null], "600 K": [-0.12, 0.01, 0.26, null], "900 K": [-0.23, -0.04, 0.24, null]}, "conductivity_mass_in_electron_masses": {"300 K": [0.28, 0.28, 0.32, null], "600 K": [0.29, 0.29, 0.32, null], "900 K": [0.3, 0.31, 0.33, null]}, "seebeck_mass_in_electron_masses": {"300 K": [0.27, 0.27, 0.28, null], "600 K": [0.27, 0.28, 0.29, null], "900 K": [0.28, 0.28, 0.29, null]}, "highest_power_factor_over_relaxation_time_1e10_W_per_m_K2_s": {"300 K": 2.1, "600 K": 5.9, "900 K": 11}, "doping_at_that_power_factor_per_cm3": {"300 K": 1e+19, "600 K": 3e+19, "900 K": 6e+19}, "seebeck_coefficient_at_that_power_factor_microvolt_per_K": {"300 K": -131, "600 K": -136, "900 K": -138}, "gap_of_these_bands_eV": 3.8}, "ground_state": {"method": "r²SCAN", "program": "dft", "energy_above_hull_meV_per_atom": 0, "magnetic_order": "none"}, "notes_on_the_results": {"notes": ["The bands are r²SCAN's, corrected by a fit to HSE06's own levels at 34 k-points. Near the edges the fit misses a point that is left out of it by about 2 meV, on average.", "The bands have a gap of 3.80 eV, against a gap of 2.77 eV in r²SCAN with spin–orbit coupling.", "Within 0.3 eV of their bottom, the conduction bands have minima at Γ (one valley).", "A null Seebeck coefficient at one doping is where the Fermi level would lie over 0.5 eV beyond the gap, which wasn't calculated."], "on_the_method": {"known_error": "In our only tests with gaps over 1 eV in r²SCAN, on three oxides and TiCoSb, whose gaps reach 2.2 eV, it fell short of all 14 measured coefficients, typically by a third."}}, "run_times": {"this_property": ["r²SCAN+SOC single point with band energies, 5 runs (28 atoms, 36 k-points): from 21 s (bands at 4 k-points) to 69 s (bands at 34 k-points) on 16 vCPUs (AMD EPYC), summing to 4.6 min.", "Gaussian-process model of a hybrid's correction to the bands, 3 runs: 1 to 2 s each on 4 vCPUs (Intel Xeon), summing to 5 s.", "HSE06+SOC single point with band energies, 5 runs (28 atoms, 12 k-points, bands at 6 k-points, light settings): 3.3 to 3.7 min each on 32 vCPUs (AMD EPYC), summing to 17 min.", "BoltzTraP2, band interpolation and Boltzmann transport (28 atoms, 20 bands, 75 irreducible k-points): 8 s on 4 vCPUs (Intel Xeon).", "BoltzTraP2, band interpolation and search for valleys (28 atoms, 20 bands, 75 irreducible k-points): 3 s on 4 vCPUs (AMD EPYC).", "Together these used 11 vCPU-hours."]}}